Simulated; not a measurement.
{"formula": "Zr4In2BN", "space_group": "P-3m1", "property": "orbital make-up of the electronic states", "method": {"name": "r²SCAN, with Löwdin's projections of the states", "program": "our DFT code", "known_error": "In our tests on 61 crystals, our DFT code and VASP agreed within 0.05 eV on a centre and 1 point on a share nine times in ten, but another choice of orbitals often changes a share by 10 to 60% of itself, and typically moves a centre by 0.1 eV, or by 0.3 for an early metal's d and 0.7 for a metal's p."}, "notes": ["Our DFT code projects the states on free atoms' orbitals, made orthogonal by Löwdin's method, and our own script averages over energy, so counts and shares are approximate.", "A shell's centre is the mean energy of the middle 80% of its filled states, over all its element's atoms, and its marks are the means around their 10% and 90% points. Its count includes its share of the bonds, so a formally empty shell has one too.", "What a shell has below the lowest energy that is counted, as in the 2s bands of N, O and F, is left out, so its count can be short.", "Energies are from the Fermi level, and states are counted down to −12 eV, or −17 for In 5s. A shell may have gaps between its marks, so its centre is a mean and needn't be a level. Weight in a distant band can pull a mark far out, and the centre too.", "Densities of states are of both spins, and are converged to about 5%, except beside narrow peaks and in dips. Those at the Fermi level are averaged over about 0.1 eV, so beside a steep edge they take in its tail.", "The rest of the states lies in shells that aren't named, such as most elements' outer s, or in no orbital, as between the atoms. Most metals' empty p shells aren't projected on, so their neighbours' counts and shares take in part of that weight.", "These states are calculated without spin–orbit coupling, which would split In 5p."], "values": {"filled_shells": {"Zr 4d": {"electrons_per_atom": 2.8, "centre_eV": -2.15, "lower_mark_eV": -5.7, "upper_mark_eV": -0.5}, "In 5s": {"electrons_per_atom": 1.2, "centre_eV": -5.23, "lower_mark_eV": -7.7, "upper_mark_eV": -2.1}, "In 5p": {"electrons_per_atom": 2.2, "centre_eV": -2.21, "lower_mark_eV": -6.1, "upper_mark_eV": -0.7}, "B 2p": {"electrons_per_atom": 2.5, "centre_eV": -1.55, "lower_mark_eV": -3.1, "upper_mark_eV": -0.6}, "N 2p": {"electrons_per_atom": 4.0, "centre_eV": -5.29, "lower_mark_eV": -6.1, "upper_mark_eV": -4.2}}, "states_at_the_fermi_level_per_eV_per_atom": 0.38, "mean_states_per_eV_per_atom_in_ranges_from_the_fermi_level": {"−1.5 to 0 eV": 0.78, "−0.3 to 0 eV": 0.41, "0 to 0.3 eV": 0.37, "0 to 1.5 eV": 0.44}, "shares_at_the_fermi_level_percent": {"Zr 4d": 78, "In 5p": 11, "B 2p": 4, "In 5s": 2, "N 2p": 1, "the rest": 4}, "states_at_the_fermi_level_per_eV_per_atom_of_its_element": {"Zr 4d": 0.59, "In 5s": 0.03, "In 5p": 0.17, "B 2p": 0.12, "N 2p": 0.029}}, "structure": {"cell": {"a": 3.392, "c": 14.972}, "sites": [["Zr", "2d", "1/3", "2/3", 0.0869], ["Zr", "2d", "1/3", "2/3", 0.4205], ["In", "2d", "1/3", "2/3", 0.7442], ["B", "1a", 0, 0, 0], ["N", "1b", 0, 0, 0.5]], "relaxed_in": "r²SCAN", "starting_structure": "a calculated one from the Open Quantum Materials Database"}, "ground_state": {"method": "r²SCAN", "program": "our DFT code", "energy_above_hull_meV_per_atom": 70, "magnetic_order": "none"}, "notes_on_the_results": {"notes": ["Within 1.5 eV of the Fermi level the density of states, per eV and atom and averaged over about 0.1 eV, is highest (1.18) at −0.80 eV. It stays above half of that from −1.83 to −0.53 eV, which reaches beyond those 1.5 eV. Within 1.5 eV of the Fermi level it is lowest (0.36) at +0.15 eV."]}, "run_times": {"this_property": ["Our DFT code, r²SCAN single point with density of states (8 atoms, 432 k-points, 2,420-point k-mesh for the density of states): 17 s on 16 vCPUs (AMD EPYC)."]}}